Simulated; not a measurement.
{"material": "amorphous Ge₃₁Te₄₈Se₂₁", "nominal_atomic_percent": {"Ge": 31.0, "Se": 21.0, "Te": 48.0}, "how_its_cells_were_made": "A learned potential (a NEP) cooled 6 melts of about 100 atoms (starting temperature 1200 K) at 0.7 K/ps, under 0.3 GPa, and another, PET-MAD, annealed them. VASP, in r²SCAN+rVV10 without spin, then relaxed each glass's atoms and volume at 0 K. The melts were cooled under a load, which was chosen to bring six trial glasses near their measured densities. So fast a quench leaves more disorder than a real glass has, and the composition may really crystallise or unmix.", "cell": "Number 1 of 6. One cell's values scatter about the glass's.", "atoms_in_the_cell": {"Ge": 31, "Se": 21, "Te": 48}, "structure": {"method": "A learned potential's quench, last relaxed in r²SCAN+rVV10 by our DFT code.", "cubic_cell_side_angstrom": 14.83, "positions_angstrom": {"Ge": [[6.13, 3.91, 11.99], [1.62, 6.94, 7.61], [9.26, 2.03, 12.09], [4.73, 13.35, 3.48], [3.18, 8.5, 4.91], [1.32, 4.35, 3.52], [10.87, 4.15, 9.78], [9.99, 13.92, 14.66], [11.01, 14.49, 3.83], [2.83, 11.82, 4.23], [10.11, 8.23, 7.26], [4.69, 0.04, 9.4], [9.72, 11.49, 14.11], [7.37, 2.31, 10.46], [13.9, 4.18, 7.79], [14.73, 0.19, 12.93], [13.06, 3.08, 5.42], [2.94, 1.68, 4.23], [7.41, 9.86, 9.07], [2.28, 14.75, 1.14], [7.8, 13.11, 11.16], [3.21, 3.94, 9.82], [5.38, 6.92, 10.16], [0.73, 10.79, 6.9], [8.26, 2.1, 14.31], [9.68, 2.1, 7.2], [0.52, 5.65, 13.16], [10.72, 10.66, 10.26], [9.11, 2.78, 3.51], [1.58, 11.56, 13.13], [4.17, 10.09, 0.2]], "Se": [[5.07, 4.9, 8.79], [6.24, 3.29, 14.32], [1.42, 0.0, 3.37], [2.13, 10.28, 1.39], [7.84, 14.8, 0.4], [4.45, 13.86, 1.14], [1.37, 5.46, 9.54], [13.82, 13.76, 11.11], [8.79, 0.53, 4.11], [6.03, 8.16, 8.23], [3.58, 6.62, 6.31], [3.96, 11.64, 13.2], [12.14, 5.76, 8.63], [2.44, 1.9, 14.65], [9.09, 8.92, 10.48], [3.18, 3.27, 2.46], [4.48, 10.36, 5.46], [6.04, 11.41, 10.26], [1.45, 6.51, 2.46], [3.74, 4.03, 12.13], [7.67, 11.39, 13.03]], "Te": [[10.74, 8.37, 4.61], [7.32, 6.12, 2.16], [11.88, 0.13, 1.38], [4.2, 12.46, 8.35], [14.39, 6.35, 6.16], [9.93, 12.69, 8.93], [1.68, 9.26, 8.83], [9.86, 9.8, 1.25], [10.54, 4.1, 5.34], [10.02, 5.9, 1.69], [13.19, 11.74, 7.46], [10.72, 11.95, 4.24], [10.62, 14.65, 12.22], [10.47, 4.32, 12.34], [7.11, 12.33, 2.97], [6.76, 1.07, 8.21], [5.24, 0.71, 4.93], [13.31, 5.67, 0.22], [8.0, 8.45, 4.98], [3.91, 7.22, 2.7], [12.69, 0.44, 5.64], [0.33, 13.18, 0.08], [0.7, 9.37, 4.67], [10.31, 3.16, 1.1], [8.69, 10.67, 6.91], [0.81, 9.24, 14.06], [12.62, 9.8, 1.12], [7.33, 6.23, 11.72], [11.99, 7.63, 13.55], [13.45, 2.27, 13.81], [2.43, 0.52, 12.51], [5.62, 0.11, 11.84], [1.19, 12.51, 10.69], [6.69, 3.67, 3.41], [1.79, 3.32, 5.92], [11.72, 1.85, 8.98], [11.83, 10.97, 12.6], [12.45, 9.39, 8.67], [4.46, 7.61, 14.14], [13.82, 3.37, 2.87], [13.23, 11.66, 3.32], [6.19, 9.94, 1.92], [3.47, 8.03, 11.58], [2.54, 1.55, 8.9], [8.5, 4.19, 8.73], [14.35, 3.63, 11.58], [14.14, 7.81, 11.79], [1.98, 13.15, 6.52]]}}, "density": {"method": "The volume that VASP's r²SCAN+rVV10 gave after the learned potential's quench.", "known_error": "It was about 4% under the measured density in 32 chalcogenide glasses and films.", "g_per_cm3": 5.11}, "thermal_conductivity": {"method": "Calculated by the harmonic theory of Allen and Feldman, in r²SCAN+rVV10 without spin, by our plane-wave PAW DFT code. That relaxed the cell's atoms again at its volume, to 0.003 eV/Å, and found its force constants by perturbation theory, at 300 eV and Γ. They were interpolated to 4×4×4 wavevectors, with the long-ranged forces of the Born charges. A mode's diffusivity sums its couplings to the others by the heat flux, and we gave that sum's delta function a Gaussian's standard deviation of 0.31 meV, which is four spacings of the lower half of the modes. The modes have Bose–Einstein statistics, and the structure is frozen at every temperature. Anharmonicity, the long free paths of sound waves, any electrons' heat and a film's interfaces are left out.", "known_error": "It usually reads low, and it failed its check on changes. For about 35 chalcogenide glasses and films at room temperature, it gave a median of about 0.75 of the measured value, and 0.6 to 1.15 for eight in ten. Most bulk selenides read about 0.7, as did Ge₂Sb₂Te₅, the best-measured film, while one laboratory's films and two Te-rich glasses mostly read high. It followed the changes among bulk Ge–Ga–Se glasses, but among like tellurides it did worse than assuming none. Other temperatures are unchecked, and many such glasses soften or crystallise below 600 K.", "at_300_k_w_per_m_k": 0.129, "along_x_y_and_z_at_300_k_w_per_m_k": [0.112, 0.145, 0.132], "by_temperature_w_per_m_k": {"100 K": 0.121, "150 K": 0.126, "200 K": 0.128, "250 K": 0.129, "300 K": 0.129, "400 K": 0.13, "500 K": 0.13, "600 K": 0.13}}, "dielectric_response": {"method": "Perturbation theory in r²SCAN+rVV10 by our DFT code, on one shifted k-point, with the ions' part from the harmonic modes at Γ. One soft mode can dominate that part in a cell.", "known_error": "These weren't checked against measurements, and defect levels in a quenched cell's gap can inflate them. In 99 chalcogenide cells the electronic constant was a median 6% above that of a method in VASP, and the static one 9%. In this cell, the program warned that the k-points may be too few for this response.", "electronic_dielectric_constant": 13.4, "static_dielectric_constant": 22.4, "mean_born_charges_e": {"Ge": 2.16, "Se": -1.64, "Te": -0.68}}, "run_times": ["r²SCAN+rVV10 relaxation, perturbation theory with a field and Allen–Feldman sums in our DFT code (100 atoms): 2,833 s on 16 vCPUs (AMD EPYC)."]}